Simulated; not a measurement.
{"formula": "BaBi2F8", "space_group": "C2/m", "property": "surface energy and band edges", "of": {"face": "(0 0 1)", "terminations": ["BaF2, with F at 0.89 Å beneath it as cut", "F, with 2 F at 0.98 Å beneath it as cut"]}, "method": {"name": "r²SCAN on a slab, with HSE06 for the band edges that are marked so", "program": "dft", "known_error": "In our tests on ten faces, ionisation energies were on average 0.4 eV off in HSE06 and 0.8 in r²SCAN, and up to 1.1 and 1.7 too low (MgO), and seven faces' affinities 0.3 and 0.4 eV off on average, and up to 0.9 and 1.2; the surface energy is untested."}, "notes": ["The band edges are the crystal's own, and leave out the face's states in the gap, which either side may hold.", "The cut breaks 12.9 Ba–F (2.73 to 2.97 Å) and 5.1 Bi–F (2.32 Å) bonds per nm², for the two new faces together.", "The slab's two sides differ, so its energy and stress are their means, and any pair of numbers is in the order of the terminations.", "The slab is bare and stoichiometric. A learned potential (PET-OMat) chose its cut and starting positions, from which r²SCAN relaxed it, with its middle held. A reconstruction may have been missed.", "The remaining notes are on the crystal's structure and ground state.", "Without spin–orbit coupling, the gap in r²SCAN of a compound of Pb, Bi or Po can be far wider than the real one, as it is in PbTe and Bi₂Te₃.", "With spin–orbit coupling a gap in r²SCAN is usually too narrow, so it needn't be nearer the real one than the gap without."], "caution": "Some of these results are doubtful; see the notes after them.", "values": {"mean_surface_energy_J_per_m2": 0.45, "ionisation_energy_eV": [6.38, 7.19], "electron_affinity_eV": [1.51, 2.32], "ionisation_energy_hse06_eV": [7.03, 7.76], "electron_affinity_hse06_eV": [1.3, 2.02], "empty_surface_states_below_conduction_bottom_eV": 0.18, "mean_tensile_surface_stress_averaged_over_directions_N_per_m": -0.1, "outer_atoms_move_out_from_slab_middle_A": [{"F": -0.09, "Ba": -0.39}, {"F": 0.07}]}, "structure": {"cell": {"a": 7.189, "b": 10.806, "c": 4.374, "beta": 100.86}, "sites": [["Ba", "2a", 0, 0, 0], ["Bi", "4h", 0, 0.3235, 0.5], ["F", "4g", 0, 0.2511, 0], ["F", "4i", 0.3826, 0, 0.2082], ["F", "8j", 0.1857, 0.1365, 0.5649]], "relaxed_in": "r²SCAN", "starting_structure": "a calculated one, made by putting other elements into a structure from the Materials Project or the Crystallography Open Database and relaxing it with the learned potential PET-OMat", "slab": {"atoms": 55, "thickness_A": 21.5, "surface_cell": {"a": 6.49, "b": 6.49, "gamma": 112.7}}}, "ground_state": {"method": "r²SCAN", "program": "dft", "energy_above_hull_meV_per_atom": 4, "magnetic_order": "none"}, "notes_on_the_results": {"notes": ["The surface stress isn't converged with thickness: a thinner slab gives 0.2 N/m.", "The values leave out spin–orbit coupling, which takes the crystal's gap from 4.87 to 4.12 eV, and can move both band edges.", "Another cut of this face gives 0.43 J/m²."]}, "run_times": {"this_property": ["The learned potential PET-OMat, first guess at the structure, which DFT may not use (11 atoms): 10 s on 4 vCPUs (AMD EPYC).", "The learned potential PET-OMat, screening and relaxations of candidate slabs, 3 runs (at most 128 atoms): from 1.7 min (1 face) to 8.2 min (14 faces) on 16 vCPUs, summing to 12 min.", "r²SCAN relaxation in a fixed cell, 8 runs (cell with vacuum): from 14 s (22 atoms, 12 k-points, 6 steps) to 70 s (110 atoms, 6 k-points, 6 steps) on 16 vCPUs (AMD EPYC), summing to 4.3 min.", "r²SCAN single point, 7 runs: from 9 s (11 atoms, 70 k-points) to 35 s (33 atoms, 10 k-points, cell with vacuum) on 4 vCPUs (AMD EPYC), summing to 2.0 min.", "r²SCAN single point, 10 runs: from 8 s (22 atoms, 48 k-points) to 83 s (110 atoms, 8 k-points, cell with vacuum) on 16 vCPUs (AMD EPYC), summing to 4.2 min.", "r²SCAN single point with band energies, 4 runs (cell with vacuum): from 35 s (33 atoms, 20 k-points, bands at 35 k-points) to 2.8 min (110 atoms, 8 k-points, bands at 17 k-points) on 16 vCPUs (AMD EPYC), summing to 5.0 min.", "r²SCAN single point with band energies, 2 runs (11 atoms, bands at 1 k-point): 5 s (45 k-points) and 6 s (36 k-points) on 4 vCPUs (AMD EPYC).", "HSE06 single point with band energies (11 atoms, 36 k-points, bands at 5 k-points): 15 s on 16 vCPUs (AMD EPYC).", "HSE06 single point, 4 runs (cell with vacuum): from 20 s (22 atoms, 6 k-points) to 45 s (66 atoms, 2 k-points) on 16 vCPUs (AMD EPYC), summing to 2.3 min.", "Together these used 7.6 vCPU-hours.", "These runs were for 4 cuts of its faces together."]}}